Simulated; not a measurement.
{"formula": "ZrSi", "space_group": "Pnma", "property": "dilute substitutional solute", "of": {"solute": "Ga"}, "method": {"name": "r²SCAN supercell, relaxed in a fixed cell and corrected for its strain", "program": "dft", "known_error": "In pure non-magnetic metals, plain r²SCAN missed 22 measured heats of solution by 0.13 eV on average and up to 0.5, 32 changes of volume by 0.6 Å³ and up to 3.8, with transition metals' the worst, and 18 bindings with a vacancy by 0.07 eV and up to 0.2, and all three heats at saturation were 0.3 to 0.7 eV too high; no compound was checked."}, "notes": ["One atom of Ga took the place of one of Si or Zr in a supercell of 48 atoms that repeats every 9.6 Å, and the atoms were relaxed in the fixed cell. Each of two unlike sites was calculated."], "structure": {"cell": {"a": 7.006, "b": 3.794, "c": 5.317}, "sites": [["Zr", "4c", 0.1755, 0.25, 0.125], ["Si", "4c", 0.0428, 0.25, 0.637]], "relaxed_in": "r²SCAN", "starting_structure": "a calculated one from the Materials Project"}, "values": {"replaces": "Si", "heat_of_solution_from_its_element_eV": -0.91, "chemical_potential_of_the_replaced_atom_for_that_heat_from_its_element_eV": -1.24, "heat_of_solution_at_saturation_eV": -0.06, "change_of_volume_Å3_per_solute_atom": 2.8}, "ground_state": {"method": "r²SCAN", "program": "dft", "energy_above_hull_meV_per_atom": 0, "magnetic_order": "none"}, "notes_on_the_results": {"notes": ["Its heat of solution on Si is −0.91 eV, counted from α-Ga (space group Cmce), so dissolving it gives off heat. That is for the growth of the host that favours the solute most, with a chemical potential, counted from the element at 0 K, of −1.24 eV for Si, in equilibrium with solid Zr₅Si₄ from the Materials Project. The heat would be 2.22 eV on Zr, in the growth that favours each. So those differences needn't be site preferences. The Ga prefers the site of Si to that of Zr by 4.35 eV where the host is grown poorest in Si, and the site of Si to that of Zr by 1.90 eV where it is poorest in Zr. At saturation the heat on Si is −0.06 eV, with chemical potentials, counted from the elements at 0 K, of −0.35 eV for Ga and −0.74 eV for Si, in equilibrium with solid Zr₂GaSi from Alexandria. That heat depends on how stable solid Zr₂GaSi really is, for which only a predicted structure was used. With little or no cost even then, it may dissolve far beyond the dilute limit, or form a compound that isn't listed.", "With the Ga on Si, relaxing moves the nearest atoms: 2 Si by under 0.01 Å; 7 Zr by 0.03 Å outwards on average. The Ga ends 0.04 Å off the site, and as nearest neighbours has 2 Si at 2.49 Å and 7 Zr at 2.77 to 2.97 Å. By the cell's stress and the host's bulk modulus, each atom of Ga would swell the crystal by 2.8 Å³, or 16% of a mean atom's volume. This state has no moments, and no run started with one on the solute.", "On Zr the Ga would change the volume by −0.7 Å³, and has 7 Si at 2.53 to 3.10 Å and 2 Zr at 3.07 Å.", "No site between the atoms was calculated. Each cell was relaxed again after the Ga had been pushed 0.3 Å off its place, so that no symmetry could hold it. That gained no more than 0.02 eV. A lower form may still have been missed. Zero-point motion and the entropy of vibrations are left out."]}, "run_times": {"this_property": ["Choice of a supercell: 2 s on 16 vCPUs (AMD EPYC).", "r²SCAN single point, 3 runs (8 atoms, 1,080 k-points): 52 to 62 s each on 4 vCPUs, summing to 2.8 min.", "r²SCAN relaxation in a fixed cell, 6 runs (48 atoms, 24 k-points): from 34 s (4 steps) to 53 s (7 steps) on 16 vCPUs, summing to 4.2 min.", "r²SCAN single point, 2 runs (48 atoms, 24 k-points, spin-polarised): 99 s to 4.1 min each on 4 vCPUs (Intel Xeon 6975P-C).", "r²SCAN single point, 2 runs (48 atoms, 180 k-points): 7 s each on one H100 GPU.", "Together these used 1.7 vCPU-hours and 14 s of an H100.", "Its runs, timed or not, include those on the perfect crystal, but not any shared ones behind its elements' energies and its competing phases."]}}